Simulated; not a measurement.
{"formula": "SbSeI", "space_group": "Pnma", "property": "relaxed structure and ground state", "method": {"name": "r²SCAN", "program": "VASP 6.6.1", "in_general": "The crystal is relaxed with density functional theory in VASP, a plane-wave PAW code, using r²SCAN, a meta-GGA functional, with spin. DFT starts from a learned potential's guess (PET-MAD or PET-OMat) where that lies near the starting structure, and from the starting structure too where the guess goes far. A few collinear magnetic orders are tried wherever a moment survives, and the relaxation keeps the starting symmetry unless such an order lowers it. All this is at 0 K, for perfectly ordered crystals, without zero-point energy, spin–orbit coupling, a Hubbard U or long-range dispersion forces. VASP gives the energies, forces and stresses, and our own optimiser moves the atoms and the cell, with the stress corrected for the finite cutoff.", "caveats": ["Spin–orbit coupling, which is left out, may narrow this gap. In our tests on 207 iodides, pooled over methods from PBE and r²SCAN to hybrids and G₀W₀, it took 0.2 eV off the gap in the median, and up to 0.5."]}, "values": {"volume_Å3_per_atom": 34.05, "density_g_per_cm3": 5.33, "formation_energy_eV_per_atom": -0.362, "cohesive_energy_eV_per_atom": 2.47, "band_gap_eV": 1.68, "least_direct_gap_eV": 1.72, "magnetic_order": "none"}, "structure": {"cell": {"a": 9.051, "b": 4.17, "c": 10.827}, "sites": [["Sb", "4c", 0.1048, 0.25, 0.1295], ["Se", "4c", 0.3368, 0.25, 0.4606], ["I", "4c", 0.0234, 0.25, 0.6814]], "relaxed_in": "r²SCAN", "starting_structure": "a measured one from the Crystallography Open Database", "before_relaxation": {"space_group": "Pnma", "cell": {"a": 8.698, "b": 4.127, "c": 10.412}, "sites": [["Sb", "4c", 0.1183, 0.25, 0.1285], ["Se", "4c", 0.3346, 0.25, 0.4518], ["I", "4c", 0.0156, 0.25, 0.6735]]}}, "measured": ["Measured at an unlisted temperature: a = 8.698 Å, b = 4.127 Å and c = 10.412 Å (Ibanez et al., Journal of Solid State Chemistry, 1983; COD 1008204). The relaxed volume is 9.3% larger. In the measured cell, the relaxed fractional coordinates put every atom within 0.12 Å of its measured place."], "notes_on_the_results": {"notes": ["Relaxed SbSeI: space group Pnma, 12 atoms in the primitive cell, 34.05 Å³ per atom, 5.33 g/cm³", "Neighbours: Sb has 3 Se (1 at 2.61 and 2 at 2.82 Å) and 2 I at 3.14 Å. Se has 3 Sb (1 at 2.61 and 2 at 2.82 Å). I has 2 Sb at 3.14 Å (83° apart). The shortest Sb–Sb distance is 3.98 Å.", "The strongest bonds, judged by their lengths, form chains, and the shortest contact between those is Se–I at 3.71 Å.", "Formation energy: −0.362 eV per atom, from rhombohedral Sb (space group R-3m), trigonal Se (space group P3_121) and solid I₂ (space group Cmce).", "Magnetism: no moments survive from a start with parallel spins.", "Band gap (r²SCAN): 1.68 eV, indirect, from a point near k = (0.33, 0, 0) to a point near k = (0.39, 0, 0.42). At their nearest, the two edges' k-points lie 0.24 Å⁻¹ apart. The least direct gap is 1.72 eV, at a point near k = (0.25, 0, 0.33). Spin–orbit coupling, which is left out, may narrow this gap. In our tests on 207 iodides, pooled over methods from PBE and r²SCAN to hybrids and G₀W₀, it took 0.2 eV off the gap in the median, and up to 0.5. Here k is in the reciprocal axes of the conventional cell."]}, "run_times": {"this_calculation": ["VASP, r²SCAN single point (12 atoms, 12 k-points, spin-polarised, light settings): 3.3 min on 4 vCPUs (AMD EPYC).", "The learned potential PET-OMat, finite-difference Hessian to precondition DFT's relaxation, 2 runs (12 atoms): 12 s each on 4 vCPUs (Intel Xeon).", "VASP, r²SCAN relaxation (12 atoms, 12 k-points, 5 steps): 8.9 min on 4 vCPUs (AMD EPYC).", "VASP, r²SCAN relaxation (12 atoms, 60 k-points, 3 steps): 3.8 min on 16 vCPUs (Intel Xeon).", "VASP, r²SCAN single point with band energies (12 atoms, 24 k-points, bands at 124 k-points): 8.0 min on 16 vCPUs (Intel Xeon).", "Together these used 4.0 vCPU-hours."]}}